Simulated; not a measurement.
{"formula": "PbBi2Ta2O9", "space_group": "Cmcm", "property": "spin–orbit splittings at the band edges", "method": {"name": "r²SCAN with spin–orbit coupling", "program": "dft", "known_error": "In our tests on 11 semiconductors with no atom heavier than tellurium, r²SCAN's split-off energies were typically 5% under the measured ones (in Carrier and Wei, arXiv:cond-mat/0403409), while its gaps are usually too narrow, and its spin splittings have had only one test against measurement (Sakano et al., arXiv:1205.3005)."}, "notes": ["The bands, and so the gap, were made self-consistent with spin–orbit coupling, with no atom moved.", "The crystal has an inversion, which with time reversal keeps every level twofold, so no band's spins are split.", "Coordinates of k are in the reciprocal axes of the conventional cell."], "caution": "The crystal's structure or ground state is in some doubt; see the notes after the results.", "values": {"r²SCAN_gap_without_the_coupling_eV": 2.42, "r²SCAN_gap_with_the_coupling_eV": 2.33, "valence_top_at": "near k = (0.08, 0.5, 0.5)", "conduction_bottom_at": "zone-boundary point k = (1, 0, 0)", "valence_spin_splitting_meV": 0, "valence_spin_splitting_coefficient_α_eV_Å": 0, "conduction_spin_splitting_meV": 0, "conduction_spin_splitting_coefficient_α_eV_Å": 0}, "structure": {"cell": {"a": 24.987, "b": 5.56, "c": 5.551}, "sites": [["Pb", "4c", 0, 0.2487, 0.25], ["Bi", "8g", 0.2004, 0.2902, 0.25], ["Ta", "8g", 0.0855, 0.7484, 0.25], ["O", "4c", 0, 0.7938, 0.25], ["O", "8e", 0.0876, 0, 0], ["O", "8e", 0.2493, 0, 0], ["O", "8e", 0.4304, 0, 0], ["O", "8g", 0.1587, 0.6751, 0.25]], "relaxed_in": "r²SCAN", "starting_structure": "a calculated one from the Materials Cloud three-dimensional crystals database, as copied in the data set Massive Atomic Diversity"}, "ground_state": {"method": "r²SCAN", "program": "dft", "energy_above_hull_meV_per_atom": 12, "magnetic_order": "none"}, "notes_on_the_results": {"notes": ["Without the coupling, neither edge is a threefold level that lies clear of the other bands, so no split-off energy is given.", "The remaining notes are on the crystal's structure and ground state.", "Another structure of this formula, one built by analogy with a form of PbBi₂Nb₂O₉, in space group Cmc2_1, lies 6 meV per atom below the crystal.", "Without spin–orbit coupling, a wide gap in r²SCAN of an oxide of Bi is typically within about 10% of the measured edge of absorption."]}, "run_times": {"this_property": ["r²SCAN+SOC single point with band energies (28 atoms, 32 k-points, with a search for the band edges over many further k-points): 32 s on 16 vCPUs (AMD EPYC)."]}}